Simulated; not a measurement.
{"formula": "FeRh4Pt5", "space_group": "Pmmm", "property": "electric field gradients and quadrupole couplings", "method": {"name": "r²SCAN", "program": "dft", "known_error": "These runs use the DFT code's usual PAW data, as the ground state did."}, "notes": ["The gradients are for atoms at rest. Vzz is the tensor's principal value of largest size. A site's number counts its element's sites in the structure's order.", "Spin–orbit coupling is left out, which can move the gradients at and beside Pt. In our tests it moved some heavy elements' by next to nothing, and Bi's in Bi₂Se₃ by over half.", "The gradients are those of the magnetic state, whose order, uneven filling of the orbitals or slight distortion can give a site a gradient or an asymmetry that the structure's symmetry forbids. Where it makes a site's atoms differ, the largest is given.", "The remaining notes are on the crystal's structure and ground state.", "r²SCAN puts the magnetic metals Cr, Fe and Co too low in energy beside many of their compounds, so one that has been made can seem unstable, most of all where that element is among its competing phases.", "The magnetic orders were compared without spin–orbit coupling, which is strong on Rh, and can change which is lowest.", "r²SCAN can give a metal moments that are too large, or that the real one lacks, and can choose the wrong order."], "caution": "Some of these results are doubtful; see the notes after them.", "structure": {"cell": {"a": 2.727, "b": 3.872, "c": 13.698}, "sites": [["Fe", "1a", 0, 0, 0], ["Rh", "2q", 0, 0, 0.1987], ["Rh", "2q", 0, 0, 0.4005], ["Pt", "1h", 0.5, 0.5, 0.5], ["Pt", "2t", 0.5, 0.5, 0.0976], ["Pt", "2t", 0.5, 0.5, 0.2978]], "relaxed_in": "r²SCAN", "starting_structure": "a calculated one from the Alexandria database"}, "values": {"sites": {"Fe": {"Vzz_1e21_V_per_m2": 1.77, "asymmetry": 0.44}, "Rh1": {"Vzz_1e21_V_per_m2": -1.27, "asymmetry": 0.17}, "Rh2": {"Vzz_1e21_V_per_m2": 1.05, "asymmetry": 0.32}, "Pt1": {"Vzz_1e21_V_per_m2": -2.32, "asymmetry": 0.48, "Vzz_axis": "along c (towards a neighbouring Pt)"}, "Pt2": {"Vzz_1e21_V_per_m2": 1.56, "asymmetry": 0.19, "Vzz_axis": "along a (towards a neighbouring Pt)"}, "Pt3": {"Vzz_1e21_V_per_m2": -1.32, "asymmetry": 0.02, "Vzz_axis": "along a (towards a neighbouring Pt)"}}}, "ground_state": {"method": "r²SCAN", "program": "dft", "energy_above_hull_meV_per_atom": 47, "magnetic_order": "ferromagnetic", "kind_of_order_is_decided_in_this_method": false}, "notes_on_the_results": {"notes": ["By Löwdin's projections in the DFT code, Pt1's d orbitals hold 8.86 electrons, and dxy + dx²−y² − (dxz + dyz)/2 − dz² is −0.05, with z along the axis of Vzz; Pt2's d orbitals hold 8.97 electrons, and dxy + dx²−y² − (dxz + dyz)/2 − dz² is +0.05, with z along the axis of Vzz; Pt3's d orbitals hold 8.87 electrons, and dxy + dx²−y² − (dxz + dyz)/2 − dz² is +0.01, with z along the axis of Vzz. These counts move charge from anions to cations, so they compare only between sites with like neighbours, and to about 0.03 electron. A positive imbalance makes Vzz more positive, but uneven p orbitals, which aren't counted, often outweigh it.", "The gradient at Pt1, Pt2 and Pt3 is what is left of large parts that cancel.", "At Fe, Rh1 and Rh2, a coarser mesh of k-points may change the gradient by up to a quarter, or by 0.04 × 10²¹ V/m² where it is small.", "We haven't compared a gradient at Pt1, Pt2 and Pt3 with measurement, so the known error doesn't cover it.", "The remaining notes are on the crystal's structure and ground state.", "The magnetic order is undecided, since the lowest states are too close to rank with confidence."]}, "run_times": {"this_property": ["r²SCAN single point with electric field gradients (10 atoms, 2,640 k-points, spin-polarised): 2.2 min on 16 vCPUs (Intel Xeon).", "r²SCAN single point with electric field gradients on a coarser k-mesh as a check (10 atoms, 1,296 k-points, spin-polarised): 77 s on 16 vCPUs (Intel Xeon).", "r²SCAN single point (10 atoms, 576 k-points, spin-polarised): 88 s on 16 vCPUs (Intel Xeon).", "Together these used 79 vCPU-minutes."]}}